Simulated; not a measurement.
{"material": "amorphous Al₁O₁.₀₉N₀.₂₇ on monolayer WS₂", "family": "amorphous insulators on monolayer channels", "design": {"channel": "WS2", "host": "Al", "guest": null, "share": 0.4, "nitrogen": 0.2}, "what": "one periodic stack of amorphous Al₁O₁.₀₉N₀.₂₇ and monolayer WS₂, with two interfaces", "formula": "Al59W12H8N17O67S24", "method": "A stack is periodic, with one perfect trigonal prismatic sheet of 12 formula units between the two faces of a film of the insulator. The film was melted and quenched alone by the learned potential PET-MAD, with every mass set to 25 u, and four hydrogens on each face, which extra anions balance (two H₂O in an oxide). Restraints kept it within 21 Å, the anions apart, and each hydrogen on an anion near its face. That potential, with D3's dispersion, laid the sheet on the film and set the stack's height. Then r²SCAN+rVV10 relaxed its atoms for up to about eight steps at Γ, and r²SCAN at one other k-point lined up the sheet and the film's middle by the potentials at their atoms. The insulator's edges are medians over 6 cells of the glass alone, which PET-MAD quenched and r²SCAN relaxed. They are from PBE0 with 1/ε∞ of exact exchange, in one snapshot of PET-MAD's zero-point and 300 K vibrations. The sheet is cut from the 2H crystal, as r²SCAN+rVV10 relaxes that. Its edges are the free sheet's in HSE06, each moved as spin–orbit coupling moves r²SCAN's. The code is our DFT code, but for the crystal, the spin–orbit shifts and the glass's ε∞, which are VASP's.", "check_against_measurements": {"summary": "This method failed its check, against 20 barriers for holes by photoemission on MoS₂ and WS₂ of one or more layers. A change of insulator was 1.31 eV off (root mean square), where 0.5 was allowed and predicting no change gives 1.28. The values were 1.0 eV off, and the worst, one each of TiO₂ and ZnO, 2.5 eV. Three changes of channel on silica were 0.95 eV off, against 0.57. Six conduction edges by internal photoemission were from 0.4 eV too low to 1.4 eV too high. These figures are from before hydrogen was tethered to the anions in the melt. The channel's gap, which the barrier for electrons subtracts, is unchecked, as are the density, the permittivity and the bonds.", "properties": {}}, "caveats": ["The barriers rest on the dipoles of the film's faces, which the potential and the assumed amount of hydrogen set, and the standard errors leave that out. The potential feels no long-range field, and nothing keeps a film unpolarised. So a stack's barriers are for the film's middle, between faces whose own can differ by 2 eV. An insulator that is grown on a sheet may meet it quite differently, and its screening of the sheet's gap isn't included.", "A stack has a gap if r²SCAN gives it over 0.3 eV at its one k-point. The others are averaged in, and the mean is unsound if they are the majority.", "By our own rule, a cell is partly crystallised if its cations' strongest Bragg peak is over half a perfect crystal's. Glassy ones have 0.15 to 0.4 of it, and some lie between.", "The hybrid's gaps of these glasses can miss those of real films by about 2 eV either way. Silica's is 9.9 eV against a measured 8.9 (Afanas'ev and Stesmans, 2000).", "The quick quench leaves defects in some films, such as molecules of water, or silicon with under four anions."], "against_photoemission": "This very pair wasn't compared. In the check's Al₂O₃ on monolayer WS₂, the barrier for holes is 0.32 eV above one group's measured value. Nitrogen moves the valence edge, and this design may miss by another amount.", "this_stack": {"electron_barrier_ev": 1.897, "hole_barrier_ev": 1.943, "r2scan_gap_at_one_k_point_ev": 1.971}, "mean_of_all_stacks": {"electron_barrier_ev": 1.687, "hole_barrier_ev": 2.151, "percent_with_a_gap": 100.0}, "partly_crystallised": false, "strongest_bragg_peak_of_the_cations": 0.356, "closest_pair_across_without_hydrogen": {"atoms": "S–O", "angstrom": 3.12}, "hydrogens_on_no_anion": 0, "oxygens_with_two_or_more_hydrogens": 0, "quench_ps": 14.4, "structure_from_learned_potential": {"lattice_angstrom": [[10.97, 0.0, 0.0], [-5.485, 9.5, 0.0], [0.0, 0.0, 26.503]], "sites_fractional": [["W", 0.1632, 0.6644, 0.0616], ["S", 0.8302, 0.3309, 0.0031], ["S", 0.8304, 0.3316, 0.1212], ["W", 0.3303, 0.9978, 0.0621], ["S", 0.9964, 0.6646, 0.0031], ["S", 0.9974, 0.6644, 0.1209], ["W", 0.1642, 0.1651, 0.0623], ["S", 0.83, 0.8308, 0.0041], ["S", 0.8306, 0.8317, 0.1217], ["W", 0.3298, 0.4976, 0.0617], ["S", 0.9971, 0.1645, 0.0036], ["S", 0.9978, 0.1656, 0.1214], ["W", 0.497, 0.8318, 0.0622], ["S", 0.1632, 0.4976, 0.003], ["S", 0.1626, 0.4982, 0.1202], ["W", 0.4965, 0.3309, 0.0621], ["S", 0.163, 0.9978, 0.0033], ["S", 0.1641, 0.9983, 0.1212], ["W", 0.6642, 0.6643, 0.0627], ["S", 0.3302, 0.3316, 0.0028], ["S", 0.3305, 0.3326, 0.121], ["W", 0.831, 0.9981, 0.0627], ["S", 0.4983, 0.6654, 0.0037], ["S", 0.4965, 0.665, 0.1207], ["W", 0.6637, 0.1649, 0.0624], ["S", 0.3305, 0.8309, 0.0028], ["S", 0.3294, 0.8305, 0.1208], ["W", 0.8298, 0.4973, 0.0622], ["S", 0.4971, 0.1643, 0.0031], ["S", 0.4965, 0.1644, 0.1212], ["W", 0.9968, 0.8311, 0.0625], ["S", 0.6633, 0.4981, 0.0033], ["S", 0.6631, 0.4969, 0.1213], ["W", 0.9964, 0.331, 0.0621], ["S", 0.6647, 0.9982, 0.0038], ["S", 0.6637, 0.9982, 0.1214], ["O", 0.4825, 0.9996, 0.2607], ["Al", 0.3827, 0.332, 0.6212], ["O", 0.0372, 0.864, 0.3929], ["Al", 0.3821, 0.9713, 0.5395], ["O", 0.9957, 0.6258, 0.3163], ["O", 0.7208, 0.4048, 0.4843], ["O", 0.7877, 0.9392, 0.5278], ["Al", 0.3311, 0.5073, 0.3646], ["Al", 0.162, 0.6279, 0.5599], ["N", 0.9599, 0.6445, 0.4586], ["Al", 0.6176, 0.2134, 0.4834], ["N", 0.5087, 0.6065, 0.396], ["O", 0.4878, 0.9611, 0.4532], ["Al", 0.8616, 0.6251, 0.818], ["O", 0.8451, 0.987, 0.9095], ["O", 0.0919, 0.7543, 0.6695], ["Al", 0.5849, 0.3365, 0.6989], ["Al", 0.5428, 0.8597, 0.8235], ["Al", 0.4235, 0.5674, 0.4594], ["O", 0.1236, 0.3894, 0.8301], ["Al", 0.2042, 0.0132, 0.3749], ["O", 0.4442, 0.308, 0.7437], ["O", 0.508, 0.8662, 0.8873], ["O", 0.7874, 0.7719, 0.452], ["N", 0.5189, 0.9817, 0.7827], ["O", 0.0635, 0.4368, 0.3261], ["N", 0.9968, 0.6429, 0.5657], ["Al", 0.079, 0.8412, 0.5578], ["N", 0.562, 0.3959, 0.6377], ["O", 0.3778, 0.0428, 0.3622], ["Al", 0.0964, 0.3368, 0.7152], ["Al", 0.8665, 0.8341, 0.6319], ["O", 0.257, 0.6843, 0.6189], ["O", 0.5439, 0.9818, 0.554], ["O", 0.1897, 0.9149, 0.3064], ["Al", 0.9669, 0.2955, 0.5047], ["Al", 0.1633, 0.6288, 0.3333], ["O", 0.2333, 0.1347, 0.439], ["O", 0.6068, 0.2278, 0.4165], ["Al", 0.3269, 0.9166, 0.7691], ["O", 0.7645, 0.19, 0.4961], ["O", 0.3431, 0.3613, 0.8328], ["N", 0.0062, 0.9527, 0.5927], ["O", 0.6896, 0.9771, 0.6911], ["O", 0.9725, 0.3751, 0.7449], ["Al", 0.2715, 0.8456, 0.6453], ["O", 0.6797, 0.758, 0.6277], ["Al", 0.6142, 0.6773, 0.7917], ["Al", 0.5038, 0.3657, 0.809], ["Al", 0.9743, 0.6726, 0.382], ["Al", 0.7975, 0.6572, 0.7118], ["O", 0.7713, 0.5706, 0.3823], ["O", 0.3363, 0.5704, 0.9056], ["O", 0.1418, 0.6825, 0.3926], ["N", 0.3872, 0.499, 0.6041], ["Al", 0.0067, 0.3531, 0.3891], ["O", 0.0196, 0.4216, 0.4532], ["Al", 0.6401, 0.1771, 0.7965], ["O", 0.7432, 0.8344, 0.3593], ["Al", 0.2634, 0.3992, 0.5521], ["Al", 0.9881, 0.3268, 0.6097], ["O", 0.2697, 0.1792, 0.662], ["Al", 0.1566, 0.2485, 0.8175], ["Al", 0.3714, 0.0396, 0.292], ["O", 0.6597, 0.552, 0.8143], ["O", 0.2502, 0.9167, 0.8395], ["O", 0.3024, 0.6264, 0.4485], ["Al", 0.5995, 0.9575, 0.2846], ["Al", 0.9663, 0.814, 0.4546], ["Al", 0.5391, 0.7733, 0.3532], ["O", 0.6578, 0.6877, 0.7275], ["O", 0.3789, 0.1934, 0.2725], ["O", 0.803, 0.2166, 0.821], ["N", 0.2567, 0.9491, 0.591], ["O", 0.9183, 0.8626, 0.6953], ["N", 0.6542, 0.2175, 0.7203], ["O", 0.3572, 0.4061, 0.4916], ["O", 0.0498, 0.9277, 0.5035], ["N", 0.7199, 0.6261, 0.5442], ["O", 0.3906, 0.9514, 0.692], ["Al", 0.1305, 0.6255, 0.456], ["O", 0.1743, 0.1486, 0.3494], ["Al", 0.5211, 0.0474, 0.395], ["Al", 0.7479, 0.4128, 0.4165], ["O", 0.0578, 0.0697, 0.8367], ["Al", 0.7225, 0.0552, 0.5426], ["N", 0.3404, 0.6621, 0.3325], ["Al", 0.8323, 0.3648, 0.7083], ["O", 0.443, 0.1485, 0.5093], ["O", 0.8217, 0.6462, 0.6432], ["O", 0.1547, 0.2355, 0.751], ["Al", 0.8384, 0.5703, 0.5162], ["O", 0.19, 0.3723, 0.3979], ["Al", 0.634, 0.5706, 0.6064], ["Al", 0.8719, 0.9298, 0.8535], ["N", 0.6048, 0.9698, 0.3567], ["O", 0.9371, 0.8064, 0.8451], ["O", 0.9319, 0.7063, 0.7588], ["O", 0.891, 0.1792, 0.5696], ["O", 0.2393, 0.7358, 0.7603], ["O", 0.7089, 0.8497, 0.819], ["N", 0.1966, 0.9891, 0.7558], ["Al", 0.1917, 0.0742, 0.6075], ["O", 0.2435, 0.5036, 0.7065], ["O", 0.7967, 0.346, 0.2631], ["O", 0.9238, 0.5162, 0.8327], ["Al", 0.2978, 0.262, 0.3055], ["O", 0.9175, 0.427, 0.6456], ["Al", 0.3329, 0.5886, 0.6479], ["Al", 0.4152, 0.7946, 0.4805], ["Al", 0.9795, 0.0368, 0.5339], ["Al", 0.0573, 0.842, 0.7198], ["O", 0.3589, 0.4408, 0.3056], ["N", 0.1074, 0.4331, 0.5537], ["Al", 0.9561, 0.6041, 0.6324], ["O", 0.4485, 0.725, 0.6896], ["O", 0.8552, 0.3807, 0.3754], ["Al", 0.1143, 0.1931, 0.4171], ["Al", 0.7947, 0.0166, 0.357], ["O", 0.9407, 0.1591, 0.3879], ["Al", 0.3241, 0.2187, 0.4978], ["Al", 0.2666, 0.1705, 0.7281], ["N", 0.2564, 0.223, 0.5628], ["Al", 0.7002, 0.758, 0.5115], ["Al", 0.3356, 0.658, 0.7447], ["Al", 0.7014, 0.6832, 0.3955], ["Al", 0.9512, 0.3805, 0.8143], ["O", 0.5624, 0.7768, 0.2802], ["Al", 0.9025, 0.4376, 0.3116], ["O", 0.3075, 0.5603, 0.2191], ["Al", 0.3989, 0.6155, 0.2734], ["Al", 0.1096, 0.9408, 0.8208], ["N", 0.438, 0.6581, 0.8012], ["O", 0.5273, 0.7216, 0.497], ["Al", 0.3149, 0.5131, 0.8451], ["O", 0.5553, 0.2521, 0.8279], ["O", 0.0328, 0.1765, 0.4849], ["O", 0.757, 0.4788, 0.719], ["O", 0.0525, 0.2697, 0.6562], ["Al", 0.6299, 0.8029, 0.6847], ["N", 0.2565, 0.773, 0.5128], ["Al", 0.5718, 0.0261, 0.7122], ["O", 0.7929, 0.0572, 0.2885], ["H", 0.3473, 0.6084, 0.1879], ["H", 0.7001, 0.318, 0.2573], ["H", 0.8599, 0.0787, 0.2618], ["H", 0.1081, 0.8722, 0.2852], ["H", 0.5178, 0.9507, 0.9019], ["H", 0.3934, 0.6713, 0.9099], ["H", 0.7513, 0.9644, 0.9185], ["H", 0.258, 0.8659, 0.8677]]}, "structure_after_r2scan": {"lattice_angstrom": [[10.97, 0.0, 0.0], [-5.485, 9.5, 0.0], [0.0, 0.0, 26.503]], "sites_fractional": [["W", 0.134, 0.6163, 0.0749], ["S", 0.8006, 0.2836, 0.0159], ["S", 0.8008, 0.2835, 0.1342], ["W", 0.3013, 0.9511, 0.0754], ["S", 0.9675, 0.6173, 0.016], ["S", 0.968, 0.6166, 0.1346], ["W", 0.1344, 0.1177, 0.0756], ["S", 0.801, 0.7836, 0.0164], ["S", 0.8015, 0.7842, 0.135], ["W", 0.3007, 0.4506, 0.0752], ["S", 0.9682, 0.1171, 0.0162], ["S", 0.9676, 0.1176, 0.1348], ["W", 0.4683, 0.7838, 0.0755], ["S", 0.1344, 0.45, 0.0155], ["S", 0.133, 0.4492, 0.1341], ["W", 0.4675, 0.2837, 0.0754], ["S", 0.1341, 0.9508, 0.0163], ["S", 0.1346, 0.9507, 0.1348], ["W", 0.6348, 0.6174, 0.0758], ["S", 0.3008, 0.2839, 0.0162], ["S", 0.3013, 0.2845, 0.1347], ["W", 0.8015, 0.9506, 0.0755], ["S", 0.4687, 0.6174, 0.0164], ["S", 0.4675, 0.6168, 0.1348], ["W", 0.6339, 0.1168, 0.0753], ["S", 0.3016, 0.784, 0.0161], ["S", 0.3008, 0.7838, 0.134], ["W", 0.801, 0.4505, 0.0752], ["S", 0.4675, 0.1172, 0.016], ["S", 0.4678, 0.1175, 0.1347], ["W", 0.9676, 0.7837, 0.0756], ["S", 0.6342, 0.451, 0.0163], ["S", 0.6344, 0.4499, 0.1348], ["W", 0.9677, 0.2836, 0.075], ["S", 0.6349, 0.9503, 0.0162], ["S", 0.6346, 0.9507, 0.1348], ["O", 0.498, 0.0055, 0.2521], ["Al", 0.3904, 0.3465, 0.6202], ["O", 0.0444, 0.8614, 0.3828], ["Al", 0.3915, 0.9894, 0.5378], ["O", 0.0025, 0.622, 0.31], ["O", 0.7288, 0.4077, 0.4774], ["O", 0.8037, 0.9532, 0.525], ["Al", 0.3438, 0.5108, 0.3623], ["Al", 0.1704, 0.6395, 0.5573], ["N", 0.9709, 0.6531, 0.4536], ["Al", 0.6196, 0.2106, 0.4746], ["N", 0.5189, 0.612, 0.3944], ["O", 0.49, 0.9776, 0.4474], ["Al", 0.8677, 0.6391, 0.815], ["O", 0.8394, 0.9702, 0.9132], ["O", 0.0998, 0.7693, 0.6667], ["Al", 0.5924, 0.352, 0.6979], ["Al", 0.55, 0.8735, 0.8228], ["Al", 0.4356, 0.5867, 0.4579], ["O", 0.1298, 0.4032, 0.8286], ["Al", 0.1947, 0.9956, 0.3519], ["O", 0.4501, 0.3223, 0.7422], ["O", 0.522, 0.8821, 0.8871], ["O", 0.8035, 0.7846, 0.4474], ["N", 0.5253, 0.9951, 0.7816], ["O", 0.0746, 0.4351, 0.3236], ["N", 0.0037, 0.6516, 0.562], ["Al", 0.1009, 0.8504, 0.5506], ["N", 0.5702, 0.4114, 0.6366], ["O", 0.3734, 0.0322, 0.3502], ["Al", 0.1008, 0.3485, 0.7125], ["Al", 0.8775, 0.8477, 0.6268], ["O", 0.2649, 0.6976, 0.6168], ["O", 0.5459, 0.9762, 0.5436], ["O", 0.1948, 0.9276, 0.287], ["Al", 0.9705, 0.3047, 0.5026], ["Al", 0.1738, 0.6278, 0.3266], ["O", 0.2536, 0.167, 0.4419], ["O", 0.6039, 0.2331, 0.4077], ["Al", 0.3331, 0.9294, 0.7672], ["O", 0.7677, 0.1871, 0.4853], ["O", 0.3481, 0.3736, 0.8313], ["N", 0.0192, 0.9619, 0.5865], ["O", 0.6938, 0.9911, 0.6879], ["O", 0.9785, 0.3876, 0.7431], ["Al", 0.28, 0.8588, 0.6436], ["O", 0.6898, 0.7728, 0.6243], ["Al", 0.6218, 0.6924, 0.7894], ["Al", 0.5094, 0.3795, 0.8074], ["Al", 0.9782, 0.6654, 0.3765], ["Al", 0.8056, 0.6734, 0.7084], ["O", 0.7773, 0.5748, 0.3776], ["O", 0.3363, 0.5817, 0.9051], ["O", 0.1449, 0.6761, 0.3866], ["N", 0.3962, 0.5138, 0.603], ["Al", 0.0183, 0.3602, 0.3875], ["O", 0.0297, 0.4298, 0.4508], ["Al", 0.6467, 0.1913, 0.7953], ["O", 0.7477, 0.8415, 0.3557], ["Al", 0.273, 0.4145, 0.5509], ["Al", 0.9906, 0.3426, 0.6074], ["O", 0.2755, 0.1909, 0.6602], ["Al", 0.1608, 0.2609, 0.816], ["Al", 0.3874, 0.0503, 0.2805], ["O", 0.6661, 0.5657, 0.8117], ["O", 0.2519, 0.9255, 0.8377], ["O", 0.3144, 0.6461, 0.451], ["Al", 0.6115, 0.9621, 0.2795], ["Al", 0.9819, 0.8226, 0.447], ["Al", 0.5469, 0.7805, 0.3514], ["O", 0.6679, 0.7058, 0.7252], ["O", 0.3946, 0.2075, 0.2661], ["O", 0.8096, 0.2307, 0.8199], ["N", 0.2699, 0.9647, 0.5898], ["O", 0.9283, 0.8785, 0.6904], ["N", 0.6614, 0.2328, 0.7192], ["O", 0.3732, 0.4299, 0.4924], ["O", 0.0643, 0.9345, 0.4966], ["N", 0.7276, 0.6342, 0.5398], ["O", 0.3976, 0.9645, 0.6907], ["Al", 0.1401, 0.635, 0.452], ["O", 0.1894, 0.1533, 0.3435], ["Al", 0.5184, 0.0504, 0.387], ["Al", 0.7473, 0.4134, 0.4098], ["O", 0.0607, 0.0813, 0.8359], ["Al", 0.7299, 0.0643, 0.5357], ["N", 0.3529, 0.6685, 0.3348], ["Al", 0.8397, 0.3811, 0.7069], ["O", 0.4581, 0.1647, 0.5081], ["O", 0.8294, 0.6596, 0.6399], ["O", 0.1593, 0.2484, 0.7493], ["Al", 0.8451, 0.5768, 0.5106], ["O", 0.2017, 0.3808, 0.3963], ["Al", 0.6431, 0.5837, 0.603], ["Al", 0.8759, 0.9381, 0.8539], ["N", 0.6113, 0.9767, 0.3518], ["O", 0.9423, 0.8175, 0.8433], ["O", 0.9392, 0.7251, 0.7562], ["O", 0.8767, 0.2073, 0.5665], ["O", 0.2462, 0.7488, 0.758], ["O", 0.7158, 0.8641, 0.8175], ["N", 0.2036, 0.0038, 0.7541], ["Al", 0.2011, 0.0869, 0.6047], ["O", 0.2491, 0.5156, 0.7048], ["O", 0.8127, 0.3168, 0.2627], ["O", 0.9308, 0.5307, 0.8294], ["Al", 0.3102, 0.2714, 0.3], ["O", 0.9248, 0.4442, 0.6444], ["Al", 0.3402, 0.6015, 0.6465], ["Al", 0.4303, 0.8195, 0.4821], ["Al", 0.9943, 0.038, 0.5265], ["Al", 0.0654, 0.8587, 0.7167], ["O", 0.3636, 0.4493, 0.2993], ["N", 0.1156, 0.4449, 0.5517], ["Al", 0.9645, 0.6197, 0.629], ["O", 0.4566, 0.7368, 0.6881], ["O", 0.8655, 0.3884, 0.3718], ["Al", 0.1287, 0.2045, 0.4179], ["Al", 0.8031, 0.0256, 0.3533], ["O", 0.9523, 0.1653, 0.3853], ["Al", 0.3448, 0.2443, 0.4978], ["Al", 0.2727, 0.1851, 0.7263], ["N", 0.2715, 0.2407, 0.562], ["Al", 0.7146, 0.7711, 0.5072], ["Al", 0.3425, 0.6705, 0.7431], ["Al", 0.7114, 0.6914, 0.3919], ["Al", 0.9581, 0.3939, 0.8123], ["O", 0.5646, 0.7799, 0.2755], ["Al", 0.9164, 0.4354, 0.3072], ["O", 0.2546, 0.6034, 0.2365], ["Al", 0.3962, 0.6274, 0.2725], ["Al", 0.1131, 0.9524, 0.8187], ["N", 0.445, 0.6719, 0.8001], ["O", 0.5459, 0.7451, 0.4925], ["Al", 0.3211, 0.5265, 0.8442], ["O", 0.5608, 0.2657, 0.8264], ["O", 0.0382, 0.186, 0.4844], ["O", 0.7648, 0.4952, 0.7177], ["O", 0.0538, 0.2816, 0.6534], ["Al", 0.6386, 0.8178, 0.6813], ["N", 0.2596, 0.7922, 0.5112], ["Al", 0.5789, 0.041, 0.711], ["O", 0.8065, 0.0599, 0.2835], ["H", 0.2702, 0.6656, 0.2086], ["H", 0.7556, 0.3305, 0.2386], ["H", 0.8523, 0.1547, 0.2695], ["H", 0.1247, 0.9064, 0.2614], ["H", 0.5193, 0.962, 0.9004], ["H", 0.3977, 0.6817, 0.9104], ["H", 0.7437, 0.9486, 0.9184], ["H", 0.251, 0.8652, 0.8642]]}, "definitions": "The barrier for holes is the channel's valence edge less the insulator's, and that for electrons is the insulator's conduction edge less the channel's. By our own rule, the glass's valence edge passes over one filled level for every 20 anions, which in oxides usually puts it 0.2 to 0.7 eV under the highest, and with nitrogen can put it further. Its conduction edge passes over up to as many empty levels that are spread over fewer than ten atoms.", "run_times": ["r²SCAN and HSE06 on the channel in our DFT code, 2 runs (3 to 12 atoms): 22 to 28 s each on 16 vCPUs (AMD EPYC, Intel Xeon).", "melt, quench and vibrations of the glass with PET-MAD, 6 runs (130 atoms): 1,934 to 3,005 s each on 4 vCPUs (AMD EPYC).", "r²SCAN relaxation of the glass in our DFT code, 6 runs (130 atoms): 76 to 394 s each on 16 vCPUs (AMD EPYC, Intel Xeon).", "levels of the glass in our DFT code, once with HSE06 and twice with dielectric-dependent PBE0, 6 runs (130 atoms): 138 to 437 s each on 16 vCPUs (AMD EPYC, Intel Xeon).", "melt and quench of the film with PET-MAD, 16 runs (151 atoms): 1,506 to 2,755 s each on 4 vCPUs (AMD EPYC, Intel Xeon).", "relaxation of the sheet on the film with PET-MAD and D3, 16 runs (187 atoms): 468 to 978 s each on 4 vCPUs (AMD EPYC, Intel Xeon).", "r²SCAN+rVV10 relaxation of the stack in our DFT code, 16 runs (187 atoms): 49 to 110 s each on 16 vCPUs (AMD EPYC, Intel Xeon)."]}